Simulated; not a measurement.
{"formula": "KCa4(BO3)3", "space_group": "Ama2", "property": "point defect", "of": {"defect": "N on O's site", "site": ["O", "8c", 0.0264, 0.3983, 0.2909]}, "method": {"name": "r²SCAN supercell at one k-point, searched from several starting structures in PBEsol, relaxed in VASP, given its energies by single points in our DFT code, corrected for its size, and set against HSE06's band edges", "program": "VASP 6.6.1 for the supercells' structures, with our DFT code for their energies, our DFT code for the band edges and the permittivity, and pydefect 0.10.1 for the correction", "known_error": "Twenty-four acceptors' levels were 0.26 eV from measured ones on average, and mostly too deep; formation energies were 0.5 eV off for Schottky and Frenkel pairs, nearly all in halides, and a like calculation of neutral oxygen vacancies was 0.8 eV off. All those tests but the oxygen vacancies' had VASP's energies for the supercells, and not our DFT code's. The cells weren't relaxed again in our DFT code, which would usually change the energies only slightly. A capture's relaxation and emission peak are more sensitive to that."}, "notes": ["The remaining notes are on the crystal's structure and ground state.", "The gap in r²SCAN is typically 20 to 30% too narrow, by our tests."], "caution": "Some of these results are doubtful; see the notes after them.", "values": {"host_band_gap_eV": 6.49, "stable_charges": [1, 0, -1], "transition_levels": [{"charges": "+1/0", "above_valence_band_eV": null, "below_conduction_band_eV": null}, {"charges": "0/-1", "above_valence_band_eV": 2.5, "below_conduction_band_eV": 3.99}], "formation_energy_with_fermi_level_at_valence_band_top_eV": {"+1": null, "0": 2.32, "-1": 4.82}, "formation_energy_with_fermi_level_in_mid_gap_eV": 1.58, "growth_for_these_energies": {"favours_the_defect": "most", "chemical_potentials_from_elements_at_0_K_eV": {"N": -1.03, "O": -4.04}, "in_equilibrium_with": ["N₂ gas at 1000 K and 1 bar", "solid KCaBO₃ from Alexandria", "solid BN from the Materials Project", "solid CaO from the Materials Project"]}, "unpaired_electrons": {"+1": null, "0": 1, "-1": 0}, "capture_of_a_carrier": {"charge_before": 0, "captures": "electron", "zero_phonon_line_eV": 3.99, "relaxation_energy_eV": 1.19, "mean_phonon_energy_meV": 86, "huang_rhys_factor": 13.9, "classical_barrier_to_nonradiative_capture_eV": 1.63, "emission_peak_if_radiative_eV": 2.79, "emission_width_at_300_K_eV": 0.78}}, "structure": {"cell": {"a": 10.602, "b": 11.477, "c": 6.508}, "sites": [["K", "4b", 0.25, 0.0812, 0.0005], ["Ca", "4a", 0, 0, 0.469], ["Ca", "4b", 0.25, 0.3468, 0.2413], ["Ca", "8c", 0.0288, 0.2866, 0.6102], ["B", "4a", 0, 0, 0.8963], ["B", "4b", 0.25, 0.1211, 0.4438], ["B", "4b", 0.25, 0.3267, 0.8184], ["O", "4a", 0, 0, 0.1063], ["O", "4b", 0.25, 0.0342, 0.586], ["O", "4b", 0.25, 0.3523, 0.6134], ["O", "8c", 0.0264, 0.3983, 0.2909], ["O", "8c", 0.1376, 0.1657, 0.3636], ["O", "8c", 0.1379, 0.3087, 0.924]], "relaxed_in": "r²SCAN", "starting_structure": "a measured one from the Crystallography Open Database"}, "ground_state": {"method": "r²SCAN", "program": "our DFT code", "energy_above_hull_meV_per_atom": 0, "magnetic_order": "none"}, "notes_on_the_results": {"notes": ["Charges from +3 to −1 were calculated, in a supercell of 102 atoms whose images lie 10.6 Å apart. There, at one mean-value k-point, away from Γ, VASP relaxed 16 defect structures with PBEsol, and then, with r²SCAN, the best at each charge that the defect held. A relaxation stops, often at its first step in the second functional, once it is predicted to gain under 4 meV more in the first or 8 meV in the second, and that gain is counted. One that runs out of steps may have up to 50 meV left. The size correction (after Kumagai and Oba) uses a static permittivity of 9 to 25 by axis. Of three sites it is on the one that is lowest at a charge of −1, by 0.18 and 0.20 eV in PBEsol. Its other charges were started only there, and on another site its levels may differ. Of the six sites that O has, only three were calculated.", "Aligned by the mean electrostatic potential, HSE06's valence-band top lies 0.81 eV below r²SCAN's, and its conduction-band bottom 0.26 eV above r²SCAN's, whose gap is 5.42 eV with the supercell's settings. Unless it is said below, a deep level stays put while those edges move, so its depth changes by that edge's shift.", "The formation energies and levels are from single points in our DFT code with r²SCAN, at the same k-point, on the structures that VASP relaxed: the perfect cell's and the defect's at charges of +2, +1, 0 and −1. The elements' energies are our DFT code's too, as the chemical potentials are. The structures, the spins, the orbitals that decide which states count and the relaxation that follows a capture are VASP's. So are r²SCAN's own gap and band edges above, and the energy by which the perfect crystal traps a carrier, which therefore compares only roughly with the energies here.", "At a charge of −1, it has 1 B at 1.40 Å, where O had 1 B at 1.38 Å. At a charge of 0, with one unpaired electron and 72% of the atoms' spin on one N, it has 1 B at 1.42 Å, where O had 1 B at 1.38 Å. At a charge of +1, it has 1 B at 1.39 Å, where O had 1 B at 1.38 Å, and lies 0.3 Å off the site.", "At a charge of 0 the defect can capture an electron from the conduction-band bottom, which frees 3.99 eV. The atoms then move, by 1.7 amu^½ Å in mass-weighted distance, and give 1.19 eV to phonons, so the emission peaks at 2.79 eV. Of that relaxation, 0.48 eV is the correction for the cell's size, mostly for the ions' polarisation beyond it. The motion and its forces are only those within the cell. By the forces that set off that motion, the phonons' mean energy is 86 meV, and so the Huang–Rhys factor is 14. That makes the band 0.75 eV wide at half its height in the cold, and 0.78 eV at 300 K. The two states' parabolas cross 1.6 eV up, which is the classical barrier to capture without light. Any error in HSE06's gap passes into these energies. Stiff modes rule the phonons' mean energy, so the Huang–Rhys factor is a lower bound. The electron is taken from its band's edge, though by this method it first traps itself in this crystal, by 0.70 eV, which would lower the zero-phonon line by as much. In our tests in GaN, this method's emission peaks were 0.15 to 0.9 eV too low.", "N₂ and O₂ are taken as no richer than at 1000 K and 1 bar, and all else is at 0 K. With the Fermi level less than 1.66 eV below the conduction-band bottom its energy is below zero, so it would form until it had pushed the Fermi level back.", "The level (+1/0) lies inside r²SCAN's own valence band, and would leave the gap if it moved with that edge to HSE06's. By this method, the last hole at a charge of +1 is bound hardly more deeply, if at all, than one that traps itself in the perfect crystal, which gains 1.16 eV with its self-interaction avoided. So it may belong or pass to the host, and that charge may not be stable. Only the nearest neighbours are listed, so longer bonds may be left out. HSE06 often makes so wide a gap too narrow, by a few tenths of an eV or, in the widest, by over 2 eV, so levels may lie further from one edge or both than is given, and one just inside the true gap may be missed. The edges' error also passes into the formation energies of charged states, and of those with a shallow or localised carrier.", "With two or more holes, this defect may have a lower structure than the search found, since the atoms around it can then bond or move in more ways than were tried. So the values that this is likeliest to change aren't given, and the others are for the structures that were found."]}, "run_times": {"this_property": ["Our DFT code, r²SCAN single point (34 atoms, 24 k-points): 20 s on 4 vCPUs (AMD EPYC).", "Our DFT code, HSE06 single point with band energies (34 atoms, 18 k-points, bands at 3 k-points): 2.5 min on 16 vCPUs (AMD EPYC).", "Our DFT code, r²SCAN single point with band energies (34 atoms, 75 k-points, bands at 4 k-points): 12 s on 16 vCPUs (AMD EPYC).", "Our DFT code, r²SCAN DFPT Γ-point phonons, permittivity and Born charges with their ground state (34 atoms, 24 k-points, further k-points of its own for the field's response): 1.7 min on 16 vCPUs (AMD EPYC).", "pydefect, finite-size charge corrections, 18 runs: 2 to 3 s each on 4 vCPUs, summing to 42 s.", "Our DFT code, r²SCAN single point, 5 runs (102 atoms, 1 k-point): from 25 s (charged cell) to 1.9 min (spin-polarised) on 4 vCPUs (Intel Xeon), summing to 4.9 min.", "Its runs, timed or not, include those on the perfect crystal, and any on an element, but not those behind its hull of competing phases."]}}